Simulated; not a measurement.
{"formula": "Ba2Cu2Te2S", "space_group": "C2/m", "property": "band gap", "method": {"name": "HSE06, without phonons or spin–orbit coupling, but for the values that name the coupling", "program": "dft", "known_error": "In our tests on 80 compounds of Cu or Ag, HSE06 missed the measured gap by 0.35 eV on average, and was usually too narrow."}, "notes": ["The change that spin–orbit coupling makes to the gap is from HSE06 made self-consistent with it.", "Coordinates of k are in the reciprocal axes of the conventional cell."], "structure": {"cell": {"a": 12.749, "b": 4.339, "c": 8.032, "beta": 121.05}, "sites": [["Ba", "4i", 0.4572, 0, 0.7068], ["Cu", "4i", 0.2044, 0, 0.0657], ["Te", "4i", 0.1868, 0, 0.7189], ["S", "2a", 0, 0, 0]], "relaxed_in": "r²SCAN+rVV10", "starting_structure": "a calculated one from the Alexandria database"}, "values": {"band_gap_eV": 1.65, "gap_type": "indirect", "valence_top_at": "Γ", "conduction_bottom_at": "zone-boundary point k = (1, 0, 0)", "least_direct_gap_eV": 1.69, "least_direct_gap_at": "zone-boundary point k = (1, 0, 0)", "band_gap_with_spin_orbit_eV": 1.46, "least_direct_gap_with_spin_orbit_eV": 1.55}, "ground_state": {"method": "r²SCAN+rVV10", "program": "dft", "energy_above_hull_meV_per_atom": 31, "band_gap_eV": 1.08, "band_gap_with_spin_orbit_eV": 0.95, "magnetic_order": "none"}, "run_times": {"this_property": ["HSE06 single point with band energies (7 atoms, 100 k-points, bands at 4 k-points): 33 s on 16 vCPUs (AMD EPYC).", "HSE06 single point (7 atoms, 24 k-points): 8 s on 16 vCPUs (AMD EPYC).", "HSE06+SOC single point (7 atoms, 24 k-points): 50 s on 16 vCPUs (AMD EPYC).", "Together these used 24 vCPU-minutes."]}}